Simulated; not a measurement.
{"layers_of": "H", "formula": "H", "series": "Only the coverage changes.", "face": "RuAl(110)", "about": "Part of a network of reactions for the thermal atomic layer deposition of RuAl on itself. The slab was cut from the crystal at rev-vdW-DF2's lattice (a = 2.993 Å), and is 6.3 Å thick, with its lowest 50% of atoms held and Al and Ru outermost. In rev-vdW-DF2 its surface energy is 42% above that of the lowest face that was tried, (100), at chemical potentials midway between those of the film's equilibria with its two neighbouring solids. In rev-vdW-DF2's tests of this slab with Cl, CO and an adatom, a finer k-mesh than the energies' moved an energy of adsorption by up to 0.007 eV (0.4%), a wider cell (where the site was the same) by 0.01 eV (0.6%), and more held layers by 0.05 eV (2.7%), where the percentages are of those energies' mean size. The clean slab has no moment in rev-vdW-DF2, but r²SCAN+rVV10 has a magnetic state that is 1 meV an atom lower, which isn't used.", "method": "Plane-wave PAW DFT in our DFT code. rev-vdW-DF2 made the structures and vibrations, from starts that learned potentials proposed, and r²SCAN+rVV10, optB88-vdW and RPBE are single points on those structures. optB88-vdW is close kin to rev-vdW-DF2, so their agreement shows little. RPBE has no dispersion, so it binds large fragments too weakly, to the slab and to each other. A star marks what is adsorbed. Energies are electronic, with no zero-point energy unless they say so. PET-MAD ran with D3 dispersion. The slab is Al32Ru32, with its lowest 32 atoms held, in a cell of 1.01 nm² by 20 Å, with a dipole correction. Its k-mesh is 2×2 shifted for structures and 3×3 for energies, which are extrapolated from a Gaussian smearing of 0.2 eV. Each energy had a search for lower electronic states. rev-vdW-DF2's also tested for a magnet, and the other methods have spin only where it found one. Each layer is the lowest that was found with every copy whole and touching the slab, and with no atom of the slab over about 1.8 Å from its site. It has to repeat with the cell, so an order that doesn't fit is missed. Copies may not come within bonding distance, of about 1.25 single bonds, except by metal, Si or B atoms, or as bare P. Nothing here tests a layer against breaking up, or against a compound of the film.", "known_errors": ["Against 9 binding energies of H, O and small molecules on Ru, Rh and Ir, derived from measurements, the mean absolute error was 0.33 eV (29% of the mean size) in rev-vdW-DF2, 0.49 (43%) in r²SCAN+rVV10, 0.33 (29%) in optB88-vdW and 0.29 (25%) in RPBE. In rev-vdW-DF2, all of them were too strong. RPBE's error is mostly that of NH₃ and two alkanes, which it binds too weakly or not at all. In rev-vdW-DF2, 7 differences between them of over 0.2 eV (0.61 on average) were 25% off, and 100% had the right sign. So rev-vdW-DF2 missed our pass mark (0.2 eV and 25%, with differences under 50% off and 85% right in sign). Trends between faces are barely tested. No measured case had a halogen, a precursor or a large ligand, or was on Mo or a compound.", "Against the 7 densest layers seen in vacuum on Ru and Rh, the mean absolute error was 0.10 of a layer (17% of the mean size) in rev-vdW-DF2, 0.14 (23%) in r²SCAN+rVV10, 0.10 (17%) in optB88-vdW and 0.08 (14%) in RPBE. Ours end where one more molecule binds by under 30 kT, partly at assumed temperatures, and Cl's and Br's were 56% and 31% too dense in rev-vdW-DF2, though slow sticking may limit the measured ones. Against 2 measured falls of binding with coverage on Ru, the mean absolute error was 0.18 eV (41% of the mean size) in rev-vdW-DF2, 0.15 (34%) in r²SCAN+rVV10, 0.18 (40%) in optB88-vdW and 0.07 (16%) in RPBE. So rev-vdW-DF2 met our pass mark (20% in the layers, and 0.2 eV and 50% in the falls). No measured case was of a large ligand, or on Mo or a compound.", "For 42 random fragments and faces, a search twice as long from another seed differed by 0.010 eV a copy on average over 216 counts (4% of their mean change with coverage), and 0.24 at worst, where no atom of the slab had moved by over 0.8 Å. Where one had, it was 0.037 eV a copy on average over 69 counts (11% of their mean change with coverage), and 0.23 at worst.", "In 54 random cases with no spin in the narrower cells, VASP's r²SCAN+rVV10 gave the changes in a copy's mean energy with coverage within 0.011 eV of this program's on average (2.4% of their mean size), and 0.05 eV at worst."], "search": "At each count the learned potential PET-MAD began 64 to 96 relaxations, of ordered and random arrangements and of changes to the lowest. Another learned potential also ranked the lowest, with short anneals. DFT relaxed up to 4 of each count, and a lower one may exist.", "reaction": "½ H2(g) → H*", "how_to_read": "A further copy's energy is the mean for those added since the row before. Structures have z from the clean slab's highest atom. Only the last listed copy vibrates, with everything else still, and it needn't be a typical one.", "clean_face_in_rev-vdW-DF2": {"sides_Å": [[10.37, 0.0], [-3.46, 9.77]], "repeats_of_its_smallest_cell": 8, "work_function_eV": 4.91, "highest_atoms_Å": "Al 6.91 6.11 -2.12; Al 1.73 6.11 -2.12; Al 5.18 3.67 -2.12; Al 8.64 1.22 -2.12; Al 0.00 3.67 -2.12; Al 3.46 1.22 -2.12; Al 3.46 8.55 -2.12; Al -1.73 8.55 -2.12; Ru 4.32 6.11 -2.13; Ru -0.86 6.11 -2.13; Ru 2.59 3.67 -2.13; Ru 6.05 1.22 -2.13; Ru 7.78 3.67 -2.13; Ru 0.86 1.22 -2.13; Ru 0.86 8.55 -2.13; Ru 6.05 8.55 -2.13; Al 5.18 7.33 0.00; Al 0.00 7.33 0.00; Al 3.46 4.89 0.00; Al 6.91 2.44 0.00; Al -1.72 4.88 0.00; Al 1.73 2.44 0.00; Al 5.18 0.00 0.00; Al 0.00 0.00 0.00; Ru 6.05 4.89 -0.03; Ru 0.87 4.89 -0.03; Ru 4.32 2.44 -0.03; Ru 7.78 0.00 -0.03; Ru -0.86 2.44 -0.03; Ru 2.59 0.00 -0.03; Ru 2.59 7.33 -0.03; Ru -2.59 7.33 -0.03"}, "layers": [{"copies": 1, "per_nm²": 1.0, "each_further_copy_eV": {"rev-vdW-DF2": -0.65, "r²SCAN+rVV10": -0.8, "optB88-vdW": -0.6, "RPBE": -0.53, "range": "0.27 eV, 42% of their mean size (0.20 eV without RPBE)", "signs": "agree"}, "in_rev-vdW-DF2": {"copies_by_their_bonds": {"H to 1 Al and 2 Ru": 1}, "bonds_to_the_slab_Å": {"H–Al": "2.03", "H–Ru": "1.81"}, "mean_bader_charge_e": -0.38, "work_function_eV": 4.92, "largest_move_of_a_slab_atom_Å": 0.06, "the_last_copy's_wavenumbers_cm-1": "469 1062 1152", "structure_Å": "H 8.33 1.44 0.95"}}, {"copies": 4, "per_nm²": 3.9, "each_further_copy_eV": {"rev-vdW-DF2": -0.7, "r²SCAN+rVV10": -0.86, "optB88-vdW": -0.65, "RPBE": -0.58, "range": "0.28 eV, 40% of their mean size (0.21 eV without RPBE)", "signs": "agree"}, "mean_of_all_copies_eV": {"rev-vdW-DF2": -0.69, "r²SCAN+rVV10": -0.84, "optB88-vdW": -0.64, "RPBE": -0.57}, "in_rev-vdW-DF2": {"copies_by_their_bonds": {"H to 1 Al and 2 Ru": 4}, "bonds_to_the_slab_Å": {"H–Al": "1.98", "H–Ru": "1.83"}, "to_the_nearest_other_copy_Å": "3.41", "mean_bader_charge_e": -0.4, "work_function_eV": 4.94, "largest_move_of_a_slab_atom_Å": 0.07, "the_last_copy's_wavenumbers_cm-1": "568 1062 1116", "structure_Å": "H 8.30 1.46 0.93; H -1.39 8.32 0.93; H 5.52 3.43 0.93; H 1.39 6.35 0.93"}}, {"copies": 8, "per_nm²": 7.9, "each_further_copy_eV": {"rev-vdW-DF2": -0.73, "r²SCAN+rVV10": -0.86, "optB88-vdW": -0.67, "RPBE": -0.6, "range": "0.26 eV, 36% of their mean size (0.19 eV without RPBE)", "signs": "agree"}, "mean_of_all_copies_eV": {"rev-vdW-DF2": -0.71, "r²SCAN+rVV10": -0.85, "optB88-vdW": -0.66, "RPBE": -0.58}, "in_rev-vdW-DF2": {"copies_by_their_bonds": {"H to 1 Al and 2 Ru": 8}, "bonds_to_the_slab_Å": {"H–Al": "1.99", "H–Ru": "1.84"}, "to_the_nearest_other_copy_Å": "2.99", "mean_bader_charge_e": -0.39, "work_function_eV": 5.04, "largest_move_of_a_slab_atom_Å": 0.09, "the_last_copy's_wavenumbers_cm-1": "586 979 1092", "structure_Å": "H 7.28 5.85 1.02; H -1.36 8.29 1.02; H 5.55 3.41 1.02; H 3.82 0.96 1.02; H 3.09 8.81 1.02; H 1.36 6.37 1.02; H 8.27 1.48 1.02; H -0.36 3.92 1.02"}}, {"copies": 10, "per_nm²": 9.9, "each_further_copy_eV": {"rev-vdW-DF2": -0.35, "r²SCAN+rVV10": -0.46, "optB88-vdW": -0.31, "RPBE": -0.22, "range": "0.24 eV, 72% of their mean size (0.15 eV without RPBE)", "signs": "agree"}, "mean_of_all_copies_eV": {"rev-vdW-DF2": -0.64, "r²SCAN+rVV10": -0.77, "optB88-vdW": -0.59, "RPBE": -0.51}, "in_rev-vdW-DF2": {"copies_by_their_bonds": {"H to 1 Al and 2 Ru": 8, "H to 1 Ru": 2}, "bonds_to_the_slab_Å": {"H–Al": "1.96 to 2.01", "H–Ru": "1.66 to 1.92"}, "to_the_nearest_other_copy_Å": "2.24 to 2.98", "mean_bader_charge_e": -0.37, "work_function_eV": 5.05, "largest_move_of_a_slab_atom_Å": 0.14, "the_last_copy_is_bonded": "H to 1 Al and 2 Ru", "the_last_copy's_wavenumbers_cm-1": "704 902 1132", "structure_Å": "H 2.14 -1.50 1.02; H 5.57 3.43 1.00; H 8.51 3.14 1.29; H 1.40 6.35 1.02; H 0.37 3.32 1.03; H -1.82 10.45 1.30; H 7.26 5.83 1.00; H 3.12 8.78 1.02; H 9.09 0.99 1.03; H 3.86 0.92 1.02"}}, {"copies": 12, "per_nm²": 11.8, "each_further_copy_eV": {"rev-vdW-DF2": -0.37, "r²SCAN+rVV10": -0.49, "optB88-vdW": -0.33, "RPBE": -0.25, "range": "0.24 eV, 67% of their mean size (0.16 eV without RPBE)", "signs": "agree"}, "mean_of_all_copies_eV": {"rev-vdW-DF2": -0.59, "r²SCAN+rVV10": -0.72, "optB88-vdW": -0.54, "RPBE": -0.47}, "in_rev-vdW-DF2": {"copies_by_their_bonds": {"H to 1 Al and 2 Ru": 8, "H to 1 Ru": 4}, "bonds_to_the_slab_Å": {"H–Al": "1.93 to 2.00", "H–Ru": "1.66 to 1.89"}, "to_the_nearest_other_copy_Å": "2.21 to 2.96", "mean_bader_charge_e": -0.36, "work_function_eV": 5.05, "largest_move_of_a_slab_atom_Å": 0.15, "the_last_copy_is_bonded": "H to 1 Ru", "the_last_copy's_wavenumbers_cm-1": "478 507 1767", "structure_Å": "H 2.06 5.85 1.00; H 8.57 3.12 1.31; H 3.89 1.00 1.01; H -1.36 8.27 1.03; H 6.77 0.70 1.25; H 0.42 3.38 1.02; H 9.05 0.91 1.00; H 3.38 3.14 1.33; H 7.29 5.81 1.00; H 3.89 8.29 1.02; H 5.61 3.34 1.01; H 6.84 7.98 1.34"}}, {"copies": 14, "per_nm²": 13.8, "each_further_copy_eV": {"rev-vdW-DF2": -0.36, "r²SCAN+rVV10": -0.48, "optB88-vdW": -0.32, "RPBE": -0.21, "range": "0.27 eV, 79% of their mean size (0.16 eV without RPBE)", "signs": "agree"}, "mean_of_all_copies_eV": {"rev-vdW-DF2": -0.56, "r²SCAN+rVV10": -0.69, "optB88-vdW": -0.51, "RPBE": -0.43}, "in_rev-vdW-DF2": {"copies_by_their_bonds": {"H to 1 Al and 2 Ru": 8, "H to 1 Ru": 6}, "bonds_to_the_slab_Å": {"H–Al": "1.93 to 1.95", "H–Ru": "1.66 to 1.87"}, "to_the_nearest_other_copy_Å": "2.26 to 2.30", "mean_bader_charge_e": -0.36, "work_function_eV": 5.07, "largest_move_of_a_slab_atom_Å": 0.13, "the_last_copy_is_bonded": "H to 1 Al and 2 Ru", "the_last_copy's_wavenumbers_cm-1": "746 911 1101", "structure_Å": "H -1.85 3.18 1.26; H 5.05 5.60 1.27; H 3.33 3.14 1.26; H 5.60 3.36 1.00; H -1.32 8.30 1.01; H 9.06 0.96 1.01; H 5.02 -1.76 1.26; H 7.29 5.81 1.01; H 3.88 0.93 1.00; H 1.58 0.70 1.27; H 10.78 3.37 1.00; H 6.79 0.70 1.25; H 2.14 5.81 1.00; H 3.84 8.24 1.01"}}, {"copies": 16, "per_nm²": 15.8, "each_further_copy_eV": {"rev-vdW-DF2": -0.35, "r²SCAN+rVV10": -0.46, "optB88-vdW": -0.31, "RPBE": -0.21, "range": "0.25 eV, 75% of their mean size (0.15 eV without RPBE)", "signs": "agree"}, "mean_of_all_copies_eV": {"rev-vdW-DF2": -0.53, "r²SCAN+rVV10": -0.66, "optB88-vdW": -0.49, "RPBE": -0.4}, "in_rev-vdW-DF2": {"copies_by_their_bonds": {"H to 1 Al and 2 Ru": 8, "H to 1 Ru": 8}, "bonds_to_the_slab_Å": {"H–Al": "1.93 to 1.94", "H–Ru": "1.67 to 1.85"}, "to_the_nearest_other_copy_Å": "2.30", "mean_bader_charge_e": -0.36, "work_function_eV": 5.11, "largest_move_of_a_slab_atom_Å": 0.11, "the_last_copy_is_bonded": "H to 1 Al and 2 Ru", "the_last_copy's_wavenumbers_cm-1": "778 920 1106", "structure_Å": "H 9.04 0.94 1.00; H 0.40 3.38 1.00; H 6.76 8.05 1.24; H 3.31 3.16 1.25; H 1.58 8.05 1.24; H 8.49 3.16 1.24; H 7.31 5.82 1.00; H 5.59 3.38 1.00; H -0.15 5.60 1.24; H 6.76 0.72 1.25; H 5.03 5.60 1.24; H 3.86 8.27 1.00; H 2.13 5.82 1.00; H 1.58 0.72 1.24; H 3.86 0.94 1.00; H -1.32 8.27 1.00"}}, {"copies": 18, "per_nm²": 17.8, "each_further_copy_eV": {"rev-vdW-DF2": -0.23, "r²SCAN+rVV10": -0.27, "optB88-vdW": -0.17, "RPBE": -0.13, "range": "0.14 eV, 70% of their mean size (0.10 eV without RPBE)", "signs": "agree"}, "mean_of_all_copies_eV": {"rev-vdW-DF2": -0.5, "r²SCAN+rVV10": -0.62, "optB88-vdW": -0.45, "RPBE": -0.37}, "in_rev-vdW-DF2": {"copies_by_their_bonds": {"H to 1 Ru": 12, "H to 1 Al and 2 Ru": 4, "H to 2 Ru": 2}, "bonds_to_the_slab_Å": {"H–Al": "1.92 to 1.93", "H–Ru": "1.64 to 1.85"}, "to_the_nearest_other_copy_Å": "1.96 to 2.21", "mean_bader_charge_e": -0.28, "work_function_eV": 5.12, "largest_move_of_a_slab_atom_Å": 0.11, "the_last_copy_is_bonded": "H to 1 Ru", "the_last_copy's_wavenumbers_cm-1": "534 608 1799", "structure_Å": "H -0.12 5.36 1.32; H 3.49 7.09 1.41; H 1.89 5.99 1.00; H -1.29 8.24 0.96; H 7.34 5.80 0.98; H 10.40 2.20 1.41; H 3.48 3.06 1.36; H 6.93 7.95 1.36; H 1.82 8.10 1.32; H 8.30 -0.77 1.41; H 5.19 5.48 1.36; H 1.73 0.59 1.36; H 5.62 3.36 0.96; H 3.89 0.92 0.98; H 5.35 10.88 1.00; H 6.79 0.47 1.32; H 1.39 4.12 1.41; H -1.64 3.22 1.32"}}, {"copies": 22, "per_nm²": 21.7, "each_further_copy_eV": {"rev-vdW-DF2": -0.23, "r²SCAN+rVV10": -0.34, "optB88-vdW": -0.17, "RPBE": -0.12, "range": "0.22 eV, 102% of their mean size (0.17 eV without RPBE)", "signs": "agree"}, "mean_of_all_copies_eV": {"rev-vdW-DF2": -0.45, "r²SCAN+rVV10": -0.57, "optB88-vdW": -0.4, "RPBE": -0.33}, "in_rev-vdW-DF2": {"copies_by_their_bonds": {"H to 1 Ru": 16, "H to 2 Ru": 6}, "bonds_to_the_slab_Å": {"H–Ru": "1.63 to 1.78"}, "to_the_nearest_other_copy_Å": "1.88 to 1.90", "mean_bader_charge_e": -0.21, "work_function_eV": 4.97, "largest_move_of_a_slab_atom_Å": 0.23, "the_last_copy_is_bonded": "H to 1 Ru", "the_last_copy's_wavenumbers_cm-1": "554 699 1881", "structure_Å": "H -1.64 7.10 1.37; H 7.25 5.95 0.98; H 7.10 0.68 1.50; H 0.32 5.71 1.37; H 8.63 2.86 1.49; H -0.32 8.95 1.37; H 0.26 10.73 0.98; H 5.19 2.03 1.50; H 1.69 0.41 1.35; H 10.11 3.93 0.98; H 7.09 8.05 1.35; H 6.72 4.21 1.50; H 1.77 4.48 1.35; H 4.83 3.92 1.01; H 0.07 2.07 1.49; H 5.54 10.75 1.01; H 3.12 8.71 0.98; H 1.63 7.57 1.37; H 5.38 5.65 1.48; H 3.28 6.61 1.35; H 4.98 9.02 1.49; H 3.38 2.82 1.48"}}, {"copies": 24, "per_nm²": 23.7, "each_further_copy_eV": {"rev-vdW-DF2": -0.07, "r²SCAN+rVV10": -0.21, "optB88-vdW": 0.0, "RPBE": 0.03, "range": "0.24 eV, of values near zero (0.21 eV without RPBE)", "signs": "too near zero to tell"}, "mean_of_all_copies_eV": {"rev-vdW-DF2": -0.42, "r²SCAN+rVV10": -0.54, "optB88-vdW": -0.37, "RPBE": -0.3}, "in_rev-vdW-DF2": {"copies_by_their_bonds": {"H to 1 Ru": 16, "H to 2 Ru": 8}, "bonds_to_the_slab_Å": {"H–Ru": "1.63 to 1.76"}, "to_the_nearest_other_copy_Å": "1.83", "mean_bader_charge_e": -0.19, "work_function_eV": 4.8, "largest_move_of_a_slab_atom_Å": 0.22, "the_last_copy_is_bonded": "H to 2 Ru", "the_last_copy's_wavenumbers_cm-1": "633 1216 1278", "structure_Å": "H 5.15 5.29 1.48; H 8.82 3.16 1.48; H -1.91 6.62 1.48; H 8.29 1.47 1.01; H -0.04 5.30 1.48; H 5.00 1.73 1.48; H 3.63 3.16 1.48; H 7.09 8.04 1.48; H 0.34 3.42 1.01; H 6.87 0.41 1.48; H -0.18 1.73 1.48; H 3.27 6.62 1.48; H -1.38 8.31 1.01; H 3.11 1.46 1.01; H 3.80 8.31 1.01; H 5.22 9.37 1.48; H 1.76 4.48 1.48; H 1.38 6.35 1.01; H 0.03 9.37 1.48; H 1.90 8.04 1.48; H 1.69 0.41 1.48; H 5.53 3.42 1.01; H 6.95 4.48 1.48; H 6.57 6.35 1.01"}}], "denser_layers": "The search stopped at our limit of 24 copies a nm². The last rows may lie past any real saturation.", "whether_the_methods_agree_on_further_copies": {"margin_eV": 0.05, "on_each_member's_sign": {"agree": 9, "disagree": 0, "too_close_to_tell": 1}, "on_each_pair's_order": {"agree": 36, "disagree": 0, "too_close_to_tell": 9}}, "run_times": ["a search for a fragment's layers with the learned potential PET-MAD (88 atoms): 864 s on 16 vCPUs (Intel Xeon).", "anneals by molecular dynamics, and relaxations with a learned potential, and not DFT, 10 runs (65 to 88 atoms): 97 to 153 s each on one shared H100.", "relaxations with a learned potential, and not DFT, 10 runs (65 to 88 atoms): 1 to 2 s each on one shared H100.", "rev-vdW-DF2 relaxation of a slab in our DFT code, 40 runs (64 to 88 atoms): 19 to 124 s each on 16 vCPUs (AMD EPYC, Intel Xeon).", "rev-vdW-DF2 single point on a slab in our DFT code, with a search for lower electronic states, 12 runs (64 to 88 atoms): 14 to 573 s each on 16 vCPUs (AMD EPYC, Intel Xeon).", "r²SCAN+rVV10 single point on a slab in our DFT code, with a search for lower electronic states, 11 runs (64 to 88 atoms): 81 to 309 s each on 16 vCPUs (AMD EPYC, Intel Xeon).", "optB88-vdW single point on a slab in our DFT code, with a search for lower electronic states, 11 runs (64 to 88 atoms): 19 to 90 s each on 16 vCPUs (AMD EPYC, Intel Xeon).", "RPBE single point on a slab in our DFT code, with a search for lower electronic states, 11 runs (64 to 88 atoms): 15 to 95 s each on 16 vCPUs (AMD EPYC, Intel Xeon).", "rev-vdW-DF2 force constants of an adsorbate by finite differences in our DFT code, 10 runs (65 to 88 atoms): 39 to 152 s each on 16 vCPUs (AMD EPYC, Intel Xeon)."]}